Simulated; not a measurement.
{"formula": "C10H10N5O6V", "space_group": "P-1", "property": "spin–orbit splittings at the band edges", "method": {"name": "r²SCAN with spin–orbit coupling", "program": "dft", "known_error": "In our tests on 11 semiconductors with no atom heavier than tellurium, r²SCAN's split-off energies were typically 5% under the measured ones (in Carrier and Wei, arXiv:cond-mat/0403409), while its gaps are usually too narrow, and its spin splittings have had only one test against measurement (Sakano et al., arXiv:1205.3005)."}, "notes": ["The bands, and so the gap, were made self-consistent with spin–orbit coupling, with no atom moved.", "The crystal has an inversion, which with time reversal keeps every level twofold, so no band's spins are split.", "Coordinates of k are in the reciprocal axes of the conventional cell.", "The remaining notes are on the crystal's structure and ground state.", "In a crystal of molecules, the gap in r²SCAN+rVV10 was typically 35 to 45% narrower than by G₀W₀ in our tests."], "values": {"r²SCAN_gap_without_the_coupling_eV": 2.79, "r²SCAN_gap_with_the_coupling_eV": 2.79, "valence_top_at": "zone-boundary point k = (0.5, 0.5, 0.5)", "conduction_bottom_at": "zone-boundary point k = (0, 0.5, 0)", "valence_spin_splitting_meV": 0, "valence_spin_splitting_coefficient_α_eV_Å": 0, "conduction_spin_splitting_meV": 0, "conduction_spin_splitting_coefficient_α_eV_Å": 0}, "structure": {"cell": {"a": 7.684, "b": 8.076, "c": 12.074, "alpha": 75.02, "beta": 85.2, "gamma": 65.04}, "sites": [["V", "2i", 0.1457, 0.0159, 0.2135], ["C", "2i", 0.2129, 0.8047, 0.4509], ["C", "2i", 0.2321, 0.4119, 0.7675], ["C", "2i", 0.2276, 0.2622, 0.3694], ["C", "2i", 0.2346, 0.975, 0.4626], ["C", "2i", 0.2503, 0.1265, 0.8729], ["C", "2i", 0.253, 0.2917, 0.4746], ["C", "2i", 0.2633, 1.0037, 0.5671], ["C", "2i", 0.4232, 0.3287, 0.7376], ["C", "2i", 0.4266, 0.1566, 0.1054], ["C", "2i", 0.4424, 0.0447, 0.8463], ["O", "2i", 0.0749, 0.8275, 0.7842], ["O", "2i", 0.1486, 0.9121, 0.1141], ["O", "2i", 0.1679, 0.8127, 0.3475], ["O", "2i", 0.2355, 0.6721, 0.5337], ["O", "2i", 0.2469, 0.2001, 0.1267], ["O", "2i", 0.4888, 0.2696, 0.0488], ["N", "2i", 0.1467, 0.312, 0.8358], ["N", "2i", 0.1882, 0.6321, 0.0129], ["N", "2i", 0.2196, 0.1031, 0.3644], ["N", "2i", 0.273, 0.1621, 0.573], ["N", "2i", 0.4724, 0.8536, 0.2206], ["H", "2i", 0.0727, 0.6198, 0.0583], ["H", "2i", 0.1521, 0.695, 0.9268], ["H", "2i", 0.1506, 0.5627, 0.7372], ["H", "2i", 0.1815, 0.0435, 0.9275], ["H", "2i", 0.2214, 0.7217, 0.0457], ["H", "2i", 0.2123, 0.3671, 0.2893], ["H", "2i", 0.2562, 0.423, 0.4795], ["H", "2i", 0.2733, 0.8986, 0.6463], ["H", "2i", 0.3026, 0.5012, 0.0229], ["H", "2i", 0.4913, 0.4108, 0.6815]], "relaxed_in": "r²SCAN+rVV10", "starting_structure": "a measured one from the Crystallography Open Database"}, "ground_state": {"method": "r²SCAN+rVV10", "program": "dft", "energy_above_hull_meV_per_atom": 200, "magnetic_order": "none"}, "notes_on_the_results": {"notes": ["Without the coupling, neither edge is a threefold level that lies clear of the other bands, so no split-off energy is given.", "The remaining notes are on the crystal's structure and ground state.", "Its volume ends 5% smaller than in the measured structure from which it began. The calculation leaves out thermal and zero-point expansion."]}, "run_times": {"this_property": ["r²SCAN single point, 2 runs (64 atoms): 7 s (18 k-points) and 19 s (75 k-points) on 16 vCPUs (AMD EPYC).", "r²SCAN single point with band energies, 2 runs (64 atoms, 18 k-points): 32 s (bands at 95 k-points) and 32 s (bands at 45 k-points) on 16 vCPUs.", "r²SCAN+SOC single point with band energies (64 atoms, 18 k-points, with a search for the band edges over many further k-points): 30 s on 16 vCPUs (AMD EPYC).", "Together these used 32 vCPU-minutes."]}}